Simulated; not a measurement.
{"formula": "MgAuAl", "space_group": "P-62m", "property": "plasma frequency and Fermi velocity", "method": {"name": "r²SCAN", "program": "The DFT code and BoltzTraP2 26.3.1", "known_error": "In our tests on 28 metals, its plasma frequencies missed the measured ones by 13% in the median and were mostly too high, most of all in the magnets Fe and FeSn, at 1.7 and 2.6 times the measured."}, "notes": ["BoltzTraP2 interpolated the bands from 680 irreducible k-points. The sums over the Fermi surface are at 300 K, without spin–orbit coupling. The plasma frequency is Drude's, unscreened. All electrons are taken to have one mean free path λ, which isn't calculated. Correlations that make electrons heavier are left out."], "caution": "The crystal's structure or ground state is in some doubt; see the notes after the results.", "structure": {"cell": {"a": 6.745, "c": 4.114}, "sites": [["Mg", "3f", 0.4151, 0, 0], ["Au", "1a", 0, 0, 0], ["Au", "2d", "1/3", "2/3", 0.5], ["Al", "3g", 0.7551, 0, 0.5]], "relaxed_in": "r²SCAN", "starting_structure": "a calculated one from the Alexandria database"}, "values": {"plasma_frequency_eV": 6.23, "rms_fermi_velocity_1e5_m_per_s": 8.78, "resistivity_times_mean_free_path_1e-16_ohm_m2": 11.9, "lowest_plasma_frequency_eV": 6.22, "highest_plasma_frequency_eV": 6.23, "resistivity_times_mean_free_path_along_best_axis_1e-16_ohm_m2": 11.5, "resistivity_times_mean_free_path_along_worst_axis_1e-16_ohm_m2": 12.8}, "ground_state": {"method": "r²SCAN", "program": "dft", "energy_above_hull_meV_per_atom": 32, "magnetic_order": "none"}, "notes_on_the_results": {"notes": ["The plasma frequency is 6.23 eV in the ab plane and 6.22 along c, with a root mean square of 6.23. On their own k-mesh, these sums have 0.35 states per eV and atom at the Fermi level.", "The resistivity times λ is 11.5 × 10⁻¹⁶ Ω m² in the ab plane and 12.8 along c, with a harmonic mean of 11.9.", "The remaining notes are on the crystal's structure and ground state.", "The crystal lies 32 meV per atom above another structure of this formula, one built by analogy with a form of CaAuAl, in space group Pnma."]}, "run_times": {"this_property": ["r²SCAN single point with band energies, 2 runs (9 atoms, 360 k-points): 33 s (bands at 48 k-points) and 40 s (bands at 126 k-points) on 4 vCPUs (Intel Xeon).", "r²SCAN single point with band energies, 5 runs (9 atoms, 360 k-points): from 10 s (bands at 288 k-points) to 48 s (bands at 320 k-points) on 16 vCPUs (Intel Xeon), summing to 2.5 min.", "BoltzTraP2, band interpolation and Boltzmann transport, 4 runs (9 atoms, 6 bands): from 12 s (126 irreducible k-points) to 16 s (680 irreducible k-points) on 4 vCPUs (AMD EPYC), summing to 56 s.", "Together these used 49 vCPU-minutes."]}}